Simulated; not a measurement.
{"formula": "YGa2BO6", "space_group": "C2/c", "property": "band gap", "method": {"name": "HSE06, without phonons or spin–orbit coupling, but for the values that name the coupling", "program": "dft"}, "notes": ["Coordinates of k are in the reciprocal axes of the conventional cell."], "structure": {"cell": {"a": 10.333, "b": 8.498, "c": 5.88, "beta": 117.74}, "sites": [["Y", "4e", 0, 0.1737, 0.25], ["Ga", "8f", 0.1984, 0.433, 0.1473], ["B", "4e", 0, 0.8221, 0.25], ["O", "8f", 0.0859, 0.2636, 0.9843], ["O", "8f", 0.0994, 0.0755, 0.6931], ["O", "8f", 0.1631, 0.4021, 0.4277]], "relaxed_in": "r²SCAN", "starting_structure": "a calculated one from the Alexandria database"}, "values": {"band_gap_eV": 5.37, "gap_type": "indirect", "valence_top_at": "zone-boundary point k = (1, 0, 0)", "conduction_bottom_at": "Γ", "least_direct_gap_eV": 5.43, "least_direct_gap_at": "Γ", "band_gap_with_spin_orbit_eV": 5.37}, "ground_state": {"method": "r²SCAN", "program": "dft", "energy_above_hull_meV_per_atom": 83, "band_gap_eV": 4.19, "magnetic_order": "none"}, "notes_on_the_results": {"notes": ["Spin–orbit coupling doesn't change the gap in r²SCAN on this structure, and so is taken not to change HSE06's."], "on_the_method": {"known_error": "In our tests on crystals other than halides to which it gave 4 to 6 eV, HSE06 missed 14 measured band gaps by 0.4 eV on average, nearly always too narrow, and 28 edges of absorption by as much, either way."}}, "run_times": {"this_property": ["HSE06 single point with band energies (20 atoms, 30 k-points, bands at 6 k-points): 28 s on 16 vCPUs (AMD EPYC).", "r²SCAN+SOC single point with band energies (20 atoms, 45 k-points, with a search for the band edges over many further k-points): 19 s on 16 vCPUs (AMD EPYC).", "Together these used 13 vCPU-minutes.", "Of these, the runs added for a study of the band edges with spin–orbit coupling (methods run: r²SCAN+SOC) used 5.1 vCPU-minutes.", "A calculation may also rest on runs that weren't added for it."]}}